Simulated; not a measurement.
{"formula": "Mn4Nb2O9", "space_group": "P-3c1", "property": "the electronic and static permittivities, Born charges and optical vibrations at Γ", "method": {"name": "the dielectric response, starting from the crystal as relaxed in RPBE", "program": "our DFT code", "run_in": "RPBE", "as_run": ["Our DFT code calculated the response to a field and the vibrations at Γ by perturbation theory in RPBE, for the relaxed crystal, in its magnetic order."], "by_quantity": ["birefringence: RPBE, of the electrons alone, at long wavelengths; in size", "refractive index: RPBE, of the electrons alone, at long wavelengths"], "in_general": "Perturbation theory gives the electronic permittivity and, except in most magnets, the Born charges. Where it can't take the ground state's functional, another stands in. Harmonic vibrations give the ions' part. Against measurements, r²SCAN's electronic permittivity was typically 5% off (HSE06's 2%), at worst 31% high or 66% low, and the top frequency 3%. Across 120 crystals, r²SCAN's static permittivity was typically 4% off below 20, and 21% above. Our DFT code gives the electrons' response and force constants. A repeat uses VASP. Our own scripts take slopes where runs give only forces or Berry phases, impose symmetry and sum rules, find the modes, and apply Gonze and Lee's formulas."}, "notes": ["Our DFT code calculated the response to a field and the vibrations at Γ by perturbation theory in RPBE, for the relaxed crystal, in its magnetic order."], "structure": {"cell": {"a": 5.36, "c": 14.611}, "sites": [["Mn", "4d", "1/3", "2/3", 0.0163], ["Mn", "4d", "1/3", "2/3", 0.2981], ["Nb", "4c", 0, 0, 0.142], ["O", "6f", 0.281, 0, 0.25], ["O", "12g", 0.0209, 0.3326, 0.9144]], "relaxed_in": "RPBE", "starting_structure": "a measured one from the Crystallography Open Database"}, "values": {"electronic_permittivity": 6.73, "static_permittivity": 27.3, "refractive_index": 2.594, "birefringence": 0.142, "lowest_optical_vibration_at_Γ_in_cm⁻¹": 54, "highest_vibration_at_Γ_without_the_longitudinal_shift_in_cm⁻¹": 689, "highest_vibration_at_Γ_with_the_longitudinal_shift_in_cm⁻¹": 689}, "notes_on_the_results": {"notes": ["Electronic permittivity ε∞, with the ions held: 6.97 in the plane of a and b and 6.24 along c, with a mean of 6.73. Well below the gap and above the vibrations, the mean gives a refractive index of 2.594, and the birefringence is 0.142, with the lower index for a field along c.", "Born charges in e, as means over directions: Mn1 +2.84, Mn2 +2.45 (principal values +1.81, +2.77 and +2.77), Nb +5.89, O1 −2.53 (principal values −3.21, −2.70 and −1.68), O2 −2.46 (principal values −4.21, −1.82 and −1.36).", "Static permittivity, with the ions free and the cell held: 25.6 in the plane of a and b and 30.9 along c, with a mean of 27.3. Of the 20.6 that the ions add to the mean, 3.13 comes from the vibration at 178 cm⁻¹ (kinetic energy 80% Mn and 20% O), 2.66 from that at 196 cm⁻¹ (53% O, 33% Mn and 14% Nb) and 2.27 from that at 108 cm⁻¹ (67% Mn, 20% Nb and 13% O). The lowest vibration that adds 0.1 or more is at 55 cm⁻¹ (45% Mn, 34% Nb and 21% O), and adds 0.63. The polar vibrations' mean frequency, weighted by what each adds and taken over inverse squares, is 159 cm⁻¹.", "Optical vibrations at Γ, without the longitudinal shift, run from 54 to 689 cm⁻¹, and number 87. The lowest one's kinetic energy is 40% Mn, 33% Nb and 27% O, and the highest one's 95% O. With the field that a long polar wave brings, the polar vibrations reach 678 cm⁻¹ at most, so the highest frequency is still the 689 of one that isn't polar."]}, "run_times": {"this_calculation": ["Our DFT code, RPBE DFPT Γ-point phonons, permittivity and Born charges with their ground state (30 atoms, 50 k-points, 72-point k-mesh for the field's response in a reduced basis, spin-polarised): 72 min on 16 vCPUs (AMD EPYC)."]}}